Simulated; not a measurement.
{"formula": "RbMnO4", "space_group": "Pnma", "property": "dielectric response", "method": {"name": "r²SCAN perturbation theory, at 0 K", "program": "dft"}, "notes": ["The indices and the reflectance, at normal incidence, hold well below the gap and above the vibrations, and the polarisability is by Clausius and Mossotti's relation. A single permittivity is a mean over directions, and the single index and the reflectance follow from the mean electronic permittivity. The principal indices are listed lowest first, and the birefringence is their spread.", "Tensors have x along a and y in the plane of a and b, and a Born tensor is that of the atom at its site's listed position, with a row for each direction of the field. An element's sites are numbered in the structure's order.", "The listed frequencies are harmonic, at Γ and transverse, with each degenerate set given once. Stability away from Γ wasn't calculated.", "The remaining notes are on the crystal's structure and ground state.", "The gap in r²SCAN is typically 20 to 30% too narrow, by our tests."], "caution": "Some of these results are doubtful; see the notes after them.", "structure": {"cell": {"a": 9.574, "b": 5.62, "c": 7.626}, "sites": [["Rb", "4c", 0.1904, 0.25, 0.1513], ["Mn", "4c", 0.0467, 0.25, 0.7058], ["O", "4c", 0.1427, 0.25, 0.5354], ["O", "4c", 0.3855, 0.25, 0.8469], ["O", "8d", 0.0795, 0.0185, 0.8203]], "relaxed_in": "r²SCAN", "starting_structure": "a measured one from the Crystallography Open Database"}, "values": {"static_permittivity": null, "electronic_permittivity": 2.76, "ionic_permittivity": null, "refractive_index": 1.66, "principal_refractive_indices": [1.654, 1.658, 1.672], "birefringence": 0.018, "reflectance_below_the_gap": 0.062, "electronic_polarisability_Å3_per_formula_unit": 9.06, "static_permittivity_tensor": null, "electronic_permittivity_tensor": [[2.73, 0, 0], [0, 2.8, 0], [0, 0, 2.75]], "born_charges_e": [{"site": "Rb", "mean": 1.34, "tensor": [[1.39, 0, -0.19], [0, 1.27, 0], [-0.13, 0, 1.34]]}, {"site": "Mn", "mean": 2.41, "tensor": [[2.36, 0, 0.21], [0, 2.48, 0], [0.09, 0, 2.39]]}, {"site": "O1", "mean": -0.89, "tensor": [[-0.82, 0, 0.63], [0, -0.37, 0], [0.76, 0, -1.46]]}, {"site": "O2", "mean": -0.89, "tensor": [[-1.85, 0, 0.38], [0, -0.34, 0], [0.44, 0, -0.48]]}, {"site": "O3", "mean": -0.98, "tensor": [[-0.54, 0.27, -0.22], [0.24, -1.52, 0.73], [-0.17, 0.67, -0.9]]}], "infrared_active_frequencies_cm-1": [34, 51, 64, 74, 85, 95, 101, 105, 119, 123, 126, 373, 380, 382, 419, 420, 427, 433, 435, 938, 938, 964, 977, 980, 1000, 1024], "permittivity_that_each_adds": null, "other_optical_frequencies_cm-1": [14, 31, 44, 48, 50, 51, 53, 64, 74, 75, 80, 85, 91, 94, 101, 101, 103, 107, 110, 115, 119, 125, 376, 377, 380, 382, 385, 419, 424, 428, 429, 430, 436, 437, 938, 939, 964, 974, 975, 978, 990, 992, 1009], "highest_polar_longitudinal_frequency_cm-1": 1027}, "ground_state": {"method": "r²SCAN", "program": "dft", "energy_above_hull_meV_per_atom": 12, "magnetic_order": "none"}, "notes_on_the_results": {"notes": ["The static permittivity is too unsure to count as a result. It rests on a polar vibration so soft, at 34 cm⁻¹, that a small error in the forces would change it by more than a fifth. As calculated, the static permittivity would be 6.35 along a, 11.0 along b and 4.76 along c, with a mean of 7.37. The polar vibrations' mean frequency, weighted by what each adds and taken over inverse squares, is only roughly 43 cm⁻¹.", "The lowest optical vibration's kinetic energy is 66% O, 24% Mn and 10% Rb, and the highest one's 68% O and 32% Mn.", "The lowest vibration at Γ, at 14 cm⁻¹, is too near zero to tell whether the crystal would distort.", "The structure's symmetry forbids piezoelectricity."], "on_the_method": {"known_error": "In our tests against measurements, in r²SCAN, electronic permittivities under 5, in transition metals' compounds, were typically 10% off (4 crystals)."}}, "run_times": {"this_property": ["r²SCAN DFPT Γ-point phonons, permittivity and Born charges with their ground state (24 atoms, 54 k-points, further k-points of its own for the field's response): 83 s on 16 vCPUs (AMD EPYC)."]}}